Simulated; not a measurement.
{"material": "amorphous Ta₂Ti₂O₉ on GaN", "family": "amorphous insulators on GaN and silicon carbide", "design": {"channel": "GaN", "host": "Ta", "guest": "Ti", "share": 0.5, "nitrogen": 0}, "what": "one periodic stack of amorphous Ta₂Ti₂O₉ and GaN(0001), with two interfaces", "formula": "Ga120Ta16Ti16H18N120O81", "method": "Quenched from the melt with the learned potential PET-MAD, and partly relaxed in r²SCAN with the channel's inner planes held. The barriers use this stack's line-up, HSE06 edges for the channel, and dielectric-dependent PBE0 edges for the vibrating glass. The channel is two mirrored halves, whose backs are capped with hydrogen and face each other across a gap.", "check_against_measurements": {"summary": "Barriers for holes were compared with 18 photoemission values from three groups, mostly of simple oxides on GaN. A change of insulator within one group's values was 0.63 eV off, against 1.03 eV for predicting no change, but among the metal oxides alone it was hardly better than predicting no change. Barriers for electrons failed the same check (1.6 eV off, no better than no change), and oxynitrides, the interface's own dipole and the other properties are unchecked.", "properties": {"barrier for holes": {"bar": "missed, with an error in a change of 0.63 eV, where 0.5 was allowed and predicting no change gives 1.03", "least_change_taken_as_resolved": "0.65 eV"}}, "failed": {"barrier for electrons": "an error in a change of 1.63 eV, against a bar of 0.50 and 1.60 for predicting no change"}}, "caveats": ["The hybrid's gaps of these glasses can miss those of real films by about 2 eV either way. Silica's is 9.9 eV against a measured 8.9 (Afanas'ev and Stesmans, 2000), and MgO's barriers on GaN are 2.3 eV for holes and 0.1 for electrons, against a measured 1.2 and 2.8 (Supardan and colleagues, 2019)."], "caution": "Some of these results are doubtful; see the notes after them.", "against_photoemission": "This very pair wasn't compared. In the check's Ta₂O₅ on GaN, the insulator's conduction edge over the channel's valence edge is 0.78 eV above one group's measured value, and the barrier for holes is 0.44 eV above one group's measured value. In the check's TiO₂ on GaN, the insulator's conduction edge over the channel's valence edge is 0.53 eV above one group's measured value, and the barrier for holes is 0.34 eV above one group's measured value. This design may miss by another amount.", "quench_ps": 13.8, "barriers_ev": {"electrons": 0.695, "holes": 1.305}, "r2scan_gap_at_one_k_point_ev": 2.323, "largest_force_left_ev_angstrom": 0.108, "structure_from_learned_potential": {"lattice_angstrom": [[9.567, 5.524, 0.0], [-9.567, 5.524, 0.0], [0.0, 0.0, 45.471]], "sites_fractional": [["Ga", 0.9952, 0.5, 0.618], ["Ga", 0.1669, 0.8321, 0.6166], ["Ga", 0.9966, 0.9979, 0.6151], ["Ga", 0.1685, 0.3323, 0.617], ["Ga", 0.3306, 0.6657, 0.6157], ["Ga", 0.3284, 0.1619, 0.6166], ["Ga", 0.4999, 0.5003, 0.6159], ["Ga", 0.6669, 0.8314, 0.6166], ["Ga", 0.4957, 0.9999, 0.616], ["Ga", 0.6652, 0.3312, 0.6167], ["Ga", 0.8287, 0.6615, 0.6177], ["Ga", 0.8259, 0.1605, 0.6163], ["N", 0.1628, 0.6638, 0.6028], ["N", 0.33, 0.9986, 0.6014], ["N", 0.164, 0.1649, 0.6022], ["N", 0.3314, 0.4982, 0.6021], ["N", 0.5, 0.8337, 0.6035], ["N", 0.4965, 0.3302, 0.6038], ["N", 0.6658, 0.6657, 0.602], ["N", 0.8312, 0.9978, 0.6017], ["N", 0.6632, 0.1653, 0.6017], ["N", 0.8294, 0.4973, 0.6021], ["N", 0.9971, 0.8298, 0.6039], ["N", 0.9981, 0.3312, 0.6051], ["Ga", 0.1658, 0.6661, 0.56], ["Ga", 0.333, 1.0, 0.5594], ["Ga", 0.1667, 0.1667, 0.5597], ["Ga", 0.3332, 0.4996, 0.5597], ["Ga", 0.5005, 0.8337, 0.5602], ["Ga", 0.4998, 0.3327, 0.5603], ["Ga", 0.667, 0.6668, 0.5597], ["Ga", 0.8329, 0.9997, 0.5594], ["Ga", 0.6662, 0.1667, 0.5596], ["Ga", 0.8328, 0.4997, 0.5599], ["Ga", 0.9994, 0.8323, 0.5604], ["Ga", 0.9999, 0.3333, 0.5608], ["N", 0.0, 0.5, 0.5458], ["N", 0.1667, 0.8333, 0.5458], ["N", 0.0, 0.0, 0.5458], ["N", 0.1667, 0.3333, 0.5458], ["N", 0.3333, 0.6667, 0.5458], ["N", 0.3333, 0.1667, 0.5458], ["N", 0.5, 0.5, 0.5458], ["N", 0.6667, 0.8333, 0.5458], ["N", 0.5, 0.0, 0.5458], ["N", 0.6667, 0.3333, 0.5458], ["N", 0.8333, 0.6667, 0.5458], ["N", 0.8333, 0.1667, 0.5458], ["Ga", 0.0, 0.5, 0.5028], ["Ga", 0.1667, 0.8333, 0.5028], ["Ga", 0.0, 0.0, 0.5028], ["Ga", 0.1667, 0.3333, 0.5028], ["Ga", 0.3333, 0.6667, 0.5028], ["Ga", 0.3333, 0.1667, 0.5028], ["Ga", 0.5, 0.5, 0.5028], ["Ga", 0.6667, 0.8333, 0.5028], ["Ga", 0.5, 0.0, 0.5028], ["Ga", 0.6667, 0.3333, 0.5028], ["Ga", 0.8333, 0.6667, 0.5028], ["Ga", 0.8333, 0.1667, 0.5028], ["N", 0.1667, 0.6667, 0.4887], ["N", 0.3333, 1.0, 0.4887], ["N", 0.1667, 0.1667, 0.4887], ["N", 0.3333, 0.5, 0.4887], ["N", 0.5, 0.8333, 0.4887], ["N", 0.5, 0.3333, 0.4887], ["N", 0.6667, 0.6667, 0.4887], ["N", 0.8333, 1.0, 0.4887], ["N", 0.6667, 0.1667, 0.4887], ["N", 0.8333, 0.5, 0.4887], ["N", 0.0, 0.8333, 0.4887], ["N", 1.0, 0.3333, 0.4887], ["Ga", 0.1667, 0.6667, 0.4457], ["Ga", 0.3333, 1.0, 0.4457], ["Ga", 0.1667, 0.1667, 0.4457], ["Ga", 0.3333, 0.5, 0.4457], ["Ga", 0.5, 0.8333, 0.4457], ["Ga", 0.5, 0.3333, 0.4457], ["Ga", 0.6667, 0.6667, 0.4457], ["Ga", 0.8333, 1.0, 0.4457], ["Ga", 0.6667, 0.1667, 0.4457], ["Ga", 0.8333, 0.5, 0.4457], ["Ga", 0.0, 0.8333, 0.4457], ["Ga", 1.0, 0.3333, 0.4457], ["N", 0.0, 0.5, 0.4316], ["N", 0.1667, 0.8333, 0.4316], ["N", 0.0, 0.0, 0.4316], ["N", 0.1667, 0.3333, 0.4316], ["N", 0.3333, 0.6667, 0.4316], ["N", 0.3333, 0.1667, 0.4316], ["N", 0.5, 0.5, 0.4316], ["N", 0.6667, 0.8333, 0.4316], ["N", 0.5, 0.0, 0.4316], ["N", 0.6667, 0.3333, 0.4316], ["N", 0.8333, 0.6667, 0.4316], ["N", 0.8333, 0.1667, 0.4316], ["Ga", 0.0, 0.5, 0.3886], ["Ga", 0.1667, 0.8333, 0.3886], ["Ga", 0.0, 0.0, 0.3886], ["Ga", 0.1667, 0.3333, 0.3886], ["Ga", 0.3333, 0.6667, 0.3886], ["Ga", 0.3333, 0.1667, 0.3886], ["Ga", 0.5, 0.5, 0.3886], ["Ga", 0.6667, 0.8333, 0.3886], ["Ga", 0.5, 0.0, 0.3886], ["Ga", 0.6667, 0.3333, 0.3886], ["Ga", 0.8333, 0.6667, 0.3886], ["Ga", 0.8333, 0.1667, 0.3886], ["N", 0.1667, 0.6667, 0.3745], ["N", 0.3333, 1.0, 0.3745], ["N", 0.1667, 0.1667, 0.3745], ["N", 0.3333, 0.5, 0.3745], ["N", 0.5, 0.8333, 0.3745], ["N", 0.5, 0.3333, 0.3745], ["N", 0.6667, 0.6667, 0.3745], ["N", 0.8333, 1.0, 0.3745], ["N", 0.6667, 0.1667, 0.3745], ["N", 0.8333, 0.5, 0.3745], ["N", 0.0, 0.8333, 0.3745], ["N", 1.0, 0.3333, 0.3745], ["H", 0.3333, 1.0, 0.3521], ["H", 0.1667, 0.1667, 0.3521], ["H", 0.3333, 0.5, 0.3521], ["H", 0.5, 0.8333, 0.3521], ["H", 0.6667, 0.6667, 0.3521], ["H", 0.6667, 0.1667, 0.3521], ["H", 0.8333, 0.5, 0.3521], ["H", 0.0, 0.8333, 0.3521], ["H", 1.0, 0.3333, 0.3521], ["Ga", 0.9962, 0.503, 0.9987], ["Ga", 0.1709, 0.8413, 0.9992], ["Ga", 1.0, 0.0065, 0.0015], ["Ga", 0.1669, 0.3445, 0.0], ["Ga", 0.3358, 0.6706, 0.0007], ["Ga", 0.3316, 0.174, 0.9973], ["Ga", 0.5014, 0.5062, 0.9993], ["Ga", 0.6705, 0.8388, 0.0006], ["Ga", 0.5013, 0.0077, 0.0012], ["Ga", 0.6681, 0.347, 0.0015], ["Ga", 0.8407, 0.6747, 0.0018], ["Ga", 0.8305, 0.1724, 0.9992], ["N", 0.1666, 0.6705, 0.0126], ["N", 0.3351, 0.0095, 0.0135], ["N", 0.1667, 0.1756, 0.0129], ["N", 0.3357, 0.506, 0.0149], ["N", 0.5032, 0.8393, 0.0146], ["N", 0.4958, 0.3374, 0.0137], ["N", 0.6707, 0.6719, 0.0138], ["N", 0.8323, 0.0074, 0.0144], ["N", 0.6665, 0.1771, 0.0138], ["N", 0.838, 0.5082, 0.0158], ["N", 0.0072, 0.843, 0.0149], ["N", 0.9963, 0.3372, 0.0139], ["Ga", 0.1662, 0.6669, 0.0563], ["Ga", 0.3334, 0.0017, 0.0566], ["Ga", 0.1675, 0.1683, 0.0565], ["Ga", 0.3338, 0.5007, 0.0572], ["Ga", 0.5006, 0.8339, 0.0572], ["Ga", 0.4987, 0.3334, 0.0567], ["Ga", 0.6669, 0.6669, 0.057], ["Ga", 0.833, 0.0012, 0.0572], ["Ga", 0.6671, 0.1682, 0.057], ["Ga", 0.8346, 0.5009, 0.0578], ["Ga", 0.0016, 0.8346, 0.0574], ["Ga", 0.9993, 0.3338, 0.0567], ["N", 0.0, 0.5, 0.0712], ["N", 0.1667, 0.8333, 0.0712], ["N", 0.0, 0.0, 0.0712], ["N", 0.1667, 0.3333, 0.0712], ["N", 0.3333, 0.6667, 0.0712], ["N", 0.3333, 0.1667, 0.0712], ["N", 0.5, 0.5, 0.0712], ["N", 0.6667, 0.8333, 0.0712], ["N", 0.5, 0.0, 0.0712], ["N", 0.6667, 0.3333, 0.0712], ["N", 0.8333, 0.6667, 0.0712], ["N", 0.8333, 0.1667, 0.0712], ["Ga", 0.0, 0.5, 0.1142], ["Ga", 0.1667, 0.8333, 0.1142], ["Ga", 0.0, 0.0, 0.1142], ["Ga", 0.1667, 0.3333, 0.1142], ["Ga", 0.3333, 0.6667, 0.1142], ["Ga", 0.3333, 0.1667, 0.1142], ["Ga", 0.5, 0.5, 0.1142], ["Ga", 0.6667, 0.8333, 0.1142], ["Ga", 0.5, 0.0, 0.1142], ["Ga", 0.6667, 0.3333, 0.1142], ["Ga", 0.8333, 0.6667, 0.1142], ["Ga", 0.8333, 0.1667, 0.1142], ["N", 0.1667, 0.6667, 0.1283], ["N", 0.3333, 1.0, 0.1283], ["N", 0.1667, 0.1667, 0.1283], ["N", 0.3333, 0.5, 0.1283], ["N", 0.5, 0.8333, 0.1283], ["N", 0.5, 0.3333, 0.1283], ["N", 0.6667, 0.6667, 0.1283], ["N", 0.8333, 1.0, 0.1283], ["N", 0.6667, 0.1667, 0.1283], ["N", 0.8333, 0.5, 0.1283], ["N", 0.0, 0.8333, 0.1283], ["N", 1.0, 0.3333, 0.1283], ["Ga", 0.1667, 0.6667, 0.1713], ["Ga", 0.3333, 1.0, 0.1713], ["Ga", 0.1667, 0.1667, 0.1713], ["Ga", 0.3333, 0.5, 0.1713], ["Ga", 0.5, 0.8333, 0.1713], ["Ga", 0.5, 0.3333, 0.1713], ["Ga", 0.6667, 0.6667, 0.1713], ["Ga", 0.8333, 1.0, 0.1713], ["Ga", 0.6667, 0.1667, 0.1713], ["Ga", 0.8333, 0.5, 0.1713], ["Ga", 0.0, 0.8333, 0.1713], ["Ga", 1.0, 0.3333, 0.1713], ["N", 0.0, 0.5, 0.1854], ["N", 0.1667, 0.8333, 0.1854], ["N", 0.0, 0.0, 0.1854], ["N", 0.1667, 0.3333, 0.1854], ["N", 0.3333, 0.6667, 0.1854], ["N", 0.3333, 0.1667, 0.1854], ["N", 0.5, 0.5, 0.1854], ["N", 0.6667, 0.8333, 0.1854], ["N", 0.5, 0.0, 0.1854], ["N", 0.6667, 0.3333, 0.1854], ["N", 0.8333, 0.6667, 0.1854], ["N", 0.8333, 0.1667, 0.1854], ["Ga", 0.0, 0.5, 0.2285], ["Ga", 0.1667, 0.8333, 0.2285], ["Ga", 0.0, 0.0, 0.2285], ["Ga", 0.1667, 0.3333, 0.2285], ["Ga", 0.3333, 0.6667, 0.2285], ["Ga", 0.3333, 0.1667, 0.2285], ["Ga", 0.5, 0.5, 0.2285], ["Ga", 0.6667, 0.8333, 0.2285], ["Ga", 0.5, 0.0, 0.2285], ["Ga", 0.6667, 0.3333, 0.2285], ["Ga", 0.8333, 0.6667, 0.2285], ["Ga", 0.8333, 0.1667, 0.2285], ["N", 0.1667, 0.6667, 0.2425], ["N", 0.3333, 1.0, 0.2425], ["N", 0.1667, 0.1667, 0.2425], ["N", 0.3333, 0.5, 0.2425], ["N", 0.5, 0.8333, 0.2425], ["N", 0.5, 0.3333, 0.2425], ["N", 0.6667, 0.6667, 0.2425], ["N", 0.8333, 1.0, 0.2425], ["N", 0.6667, 0.1667, 0.2425], ["N", 0.8333, 0.5, 0.2425], ["N", 0.0, 0.8333, 0.2425], ["N", 1.0, 0.3333, 0.2425], ["H", 0.3333, 1.0, 0.265], ["H", 0.1667, 0.1667, 0.265], ["H", 0.3333, 0.5, 0.265], ["H", 0.5, 0.8333, 0.265], ["H", 0.6667, 0.6667, 0.265], ["H", 0.6667, 0.1667, 0.265], ["H", 0.8333, 0.5, 0.265], ["H", 0.0, 0.8333, 0.265], ["H", 1.0, 0.3333, 0.265], ["O", 0.3639, 0.703, 0.9603], ["Ti", 0.857, 0.8454, 0.9391], ["O", 0.8068, 0.1771, 0.9591], ["O", 0.7276, 0.198, 0.7518], ["Ti", 0.8144, 0.5344, 0.9397], ["O", 0.2378, 0.5159, 0.9023], ["O", 0.9655, 0.5007, 0.9575], ["Ta", 0.4316, 0.119, 0.8505], ["O", 0.6987, 0.8251, 0.6568], ["O", 0.7047, 0.0325, 0.7045], ["O", 0.4005, 0.7228, 0.8581], ["O", 0.4791, 0.0231, 0.6557], ["Ta", 0.2303, 0.6537, 0.8801], ["O", 0.6855, 0.435, 0.9655], ["Ti", 0.3169, 0.2111, 0.9182], ["O", 0.8051, 0.3096, 0.7011], ["O", 0.9795, 0.1422, 0.7008], ["Ti", 0.1977, 0.3984, 0.7398], ["O", 0.1401, 0.6633, 0.919], ["O", 0.2561, 0.2725, 0.7358], ["O", 0.1656, 0.8013, 0.8751], ["O", 0.7157, 0.6277, 0.9212], ["Ti", 0.7936, 0.8368, 0.7595], ["Ti", 0.1089, 0.4754, 0.9344], ["O", 0.842, 0.6771, 0.7642], ["O", 0.2062, 0.3291, 0.6579], ["O", 0.1569, 0.1547, 0.7883], ["Ta", 0.1914, 0.088, 0.7521], ["O", 0.7976, 0.6291, 0.6574], ["O", 0.6126, 0.7407, 0.768], ["O", 0.4834, 0.1046, 0.7044], ["Ta", 0.5121, 0.849, 0.9411], ["O", 0.2043, 0.4696, 0.7052], ["O", 0.656, 0.0119, 0.9094], ["O", 0.5459, 0.2779, 0.872], ["Ti", 0.8355, 0.4831, 0.6838], ["O", 0.779, 0.5057, 0.8434], ["O", 0.1627, 0.7354, 0.7685], ["O", 0.7833, 0.8221, 0.7083], ["O", 0.687, 0.5129, 0.7042], ["Ta", 0.7894, 0.208, 0.9196], ["O", 0.3156, 0.4302, 0.8162], ["O", 0.9647, 0.6887, 0.815], ["O", 0.4323, 0.3921, 0.9071], ["O", 0.6076, 0.5681, 0.8056], ["O", 0.018, 0.3133, 0.7514], ["Ta", 0.9741, 0.6756, 0.8574], ["Ta", 0.305, 0.9953, 0.6828], ["O", 0.7235, 0.3362, 0.92], ["Ta", 0.6492, 0.1548, 0.682], ["O", 0.5031, 0.5217, 0.656], ["Ta", 0.4517, 0.604, 0.7939], ["Ti", 0.7384, 0.3819, 0.8772], ["O", 0.796, 0.1431, 0.8095], ["O", 0.1978, 0.0713, 0.7055], ["O", 0.6744, 0.8389, 0.9582], ["O", 0.4878, 0.5346, 0.9602], ["Ti", 0.3463, 0.5291, 0.6772], ["O", 0.3856, 0.8422, 0.9076], ["Ta", 0.0496, 0.7497, 0.7395], ["Ta", 0.7778, 0.5651, 0.8008], ["O", 0.6746, 0.3146, 0.6573], ["Ti", 0.5295, 0.5657, 0.9231], ["O", 0.1981, 0.8536, 0.6561], ["Ta", 0.6752, 0.1881, 0.7904], ["Ta", 0.6609, 0.6444, 0.6857], ["O", 0.9611, 0.9837, 0.962], ["Ti", 0.8619, 0.172, 0.7333], ["O", 0.5233, 0.0024, 0.7814], ["O", 0.514, 0.007, 0.8598], ["O", 0.3894, 0.7353, 0.8], ["O", 0.7038, 0.9086, 0.8497], ["O", 0.0386, 0.8804, 0.9154], ["O", 0.305, 0.0239, 0.7649], ["O", 0.8538, 0.945, 0.905], ["O", 0.9638, 0.5091, 0.6572], ["O", 0.9551, 0.6006, 0.7149], ["O", 0.9897, 0.0221, 0.656], ["Ti", 0.199, 0.24, 0.8242], ["O", 0.5353, 0.1951, 0.8166], ["O", 0.0179, 0.1225, 0.8436], ["O", 0.0223, 0.9135, 0.747], ["O", 0.9576, 0.8388, 0.8602], ["O", 0.8412, 0.0211, 0.7515], ["O", 0.8854, 0.7076, 0.9616], ["O", 0.2899, 0.1327, 0.657], ["O", 0.8822, 0.5651, 0.8932], ["Ti", 0.1299, 0.1578, 0.6786], ["O", 0.329, 0.0569, 0.9013], ["O", 0.3023, 0.9342, 0.8233], ["O", 0.5449, 0.7377, 0.9069], ["O", 0.2, 0.8524, 0.714], ["O", 0.081, 0.5673, 0.8539], ["O", 0.5176, 0.998, 0.9609], ["O", 0.1488, 0.1564, 0.901], ["O", 0.3188, 0.1894, 0.957], ["O", 0.349, 0.5307, 0.7611], ["O", 0.8498, 0.8995, 0.7987], ["Ta", 0.5602, 0.8784, 0.8757], ["O", 0.3268, 0.6484, 0.6555], ["Ti", 0.0083, 0.9915, 0.8856], ["Ti", 0.8095, 0.9753, 0.6824], ["Ti", 0.8478, 0.0174, 0.8244], ["O", 0.7496, 0.3935, 0.788], ["O", 0.1639, 0.4052, 0.9624], ["O", 0.7682, 0.1053, 0.6546], ["O", 0.9808, 0.3196, 0.9142], ["Ta", 0.3357, 0.8738, 0.7895], ["O", 0.4927, 0.6227, 0.7029], ["Ta", 0.2076, 0.8683, 0.9189], ["O", 0.288, 0.168, 0.8428], ["O", 0.786, 0.2546, 0.874], ["O", 0.2068, 0.8724, 0.9591]]}, "structure_after_r2scan": {"lattice_angstrom": [[9.567, 5.524, 0.0], [-9.567, 5.524, 0.0], [0.0, 0.0, 45.471]], "sites_fractional": [["Ga", 0.9953, 0.4971, 0.6177], ["Ga", 0.167, 0.8303, 0.6179], ["Ga", 0.9972, 0.9976, 0.6157], ["Ga", 0.1667, 0.3299, 0.6141], ["Ga", 0.3294, 0.6605, 0.6174], ["Ga", 0.3281, 0.1608, 0.6167], ["Ga", 0.4999, 0.4975, 0.6145], ["Ga", 0.6669, 0.829, 0.6162], ["Ga", 0.4954, 0.9982, 0.6169], ["Ga", 0.6655, 0.3283, 0.6173], ["Ga", 0.8288, 0.6591, 0.6171], ["Ga", 0.8254, 0.1581, 0.6163], ["N", 0.1641, 0.6629, 0.6036], ["N", 0.3297, 0.9966, 0.6022], ["N", 0.1643, 0.1615, 0.6015], ["N", 0.333, 0.4979, 0.6014], ["N", 0.4978, 0.8302, 0.6044], ["N", 0.4971, 0.3274, 0.6037], ["N", 0.6662, 0.6637, 0.6017], ["N", 0.8311, 0.9959, 0.6017], ["N", 0.6623, 0.1623, 0.6021], ["N", 0.8292, 0.4947, 0.6022], ["N", 0.9979, 0.8287, 0.6044], ["N", 0.9959, 0.3286, 0.6041], ["Ga", 0.1663, 0.6663, 0.5605], ["Ga", 0.3329, 0.9996, 0.5598], ["Ga", 0.1667, 0.1657, 0.5592], ["Ga", 0.3337, 0.5005, 0.5592], ["Ga", 0.4997, 0.8331, 0.5606], ["Ga", 0.4999, 0.3321, 0.5602], ["Ga", 0.6673, 0.6668, 0.5595], ["Ga", 0.8331, 0.9997, 0.5595], ["Ga", 0.6659, 0.1663, 0.5598], ["Ga", 0.8326, 0.4993, 0.5599], ["Ga", 0.9999, 0.8324, 0.5606], ["Ga", 0.9989, 0.3329, 0.5603], ["N", 0.0, 0.5, 0.5458], ["N", 0.1667, 0.8333, 0.5458], ["N", 0.0, 0.0, 0.5458], ["N", 0.1667, 0.3333, 0.5458], ["N", 0.3333, 0.6667, 0.5458], ["N", 0.3333, 0.1667, 0.5458], ["N", 0.5, 0.5, 0.5458], ["N", 0.6667, 0.8333, 0.5458], ["N", 0.5, 0.0, 0.5458], ["N", 0.6667, 0.3333, 0.5458], ["N", 0.8333, 0.6667, 0.5458], ["N", 0.8333, 0.1667, 0.5458], ["Ga", 0.0, 0.5, 0.5028], ["Ga", 0.1667, 0.8333, 0.5028], ["Ga", 0.0, 0.0, 0.5028], ["Ga", 0.1667, 0.3333, 0.5028], ["Ga", 0.3333, 0.6667, 0.5028], ["Ga", 0.3333, 0.1667, 0.5028], ["Ga", 0.5, 0.5, 0.5028], ["Ga", 0.6667, 0.8333, 0.5028], ["Ga", 0.5, 0.0, 0.5028], ["Ga", 0.6667, 0.3333, 0.5028], ["Ga", 0.8333, 0.6667, 0.5028], ["Ga", 0.8333, 0.1667, 0.5028], ["N", 0.1667, 0.6667, 0.4887], ["N", 0.3333, 1.0, 0.4887], ["N", 0.1667, 0.1667, 0.4887], ["N", 0.3333, 0.5, 0.4887], ["N", 0.5, 0.8333, 0.4887], ["N", 0.5, 0.3333, 0.4887], ["N", 0.6667, 0.6667, 0.4887], ["N", 0.8333, 1.0, 0.4887], ["N", 0.6667, 0.1667, 0.4887], ["N", 0.8333, 0.5, 0.4887], ["N", 0.0, 0.8333, 0.4887], ["N", 1.0, 0.3333, 0.4887], ["Ga", 0.1667, 0.6667, 0.4457], ["Ga", 0.3333, 1.0, 0.4457], ["Ga", 0.1667, 0.1667, 0.4457], ["Ga", 0.3333, 0.5, 0.4457], ["Ga", 0.5, 0.8333, 0.4457], ["Ga", 0.5, 0.3333, 0.4457], ["Ga", 0.6667, 0.6667, 0.4457], ["Ga", 0.8333, 1.0, 0.4457], ["Ga", 0.6667, 0.1667, 0.4457], ["Ga", 0.8333, 0.5, 0.4457], ["Ga", 0.0, 0.8333, 0.4457], ["Ga", 1.0, 0.3333, 0.4457], ["N", 0.0, 0.5, 0.4316], ["N", 0.1667, 0.8333, 0.4316], ["N", 0.0, 0.0, 0.4316], ["N", 0.1667, 0.3333, 0.4316], ["N", 0.3333, 0.6667, 0.4316], ["N", 0.3333, 0.1667, 0.4316], ["N", 0.5, 0.5, 0.4316], ["N", 0.6667, 0.8333, 0.4316], ["N", 0.5, 0.0, 0.4316], ["N", 0.6667, 0.3333, 0.4316], ["N", 0.8333, 0.6667, 0.4316], ["N", 0.8333, 0.1667, 0.4316], ["Ga", 0.0, 0.5, 0.3886], ["Ga", 0.1667, 0.8333, 0.3886], ["Ga", 0.0, 0.0, 0.3886], ["Ga", 0.1667, 0.3333, 0.3886], ["Ga", 0.3333, 0.6667, 0.3886], ["Ga", 0.3333, 0.1667, 0.3886], ["Ga", 0.5, 0.5, 0.3886], ["Ga", 0.6667, 0.8333, 0.3886], ["Ga", 0.5, 0.0, 0.3886], ["Ga", 0.6667, 0.3333, 0.3886], ["Ga", 0.8333, 0.6667, 0.3886], ["Ga", 0.8333, 0.1667, 0.3886], ["N", 0.1667, 0.6667, 0.3745], ["N", 0.3333, 1.0, 0.3745], ["N", 0.1667, 0.1667, 0.3745], ["N", 0.3333, 0.5, 0.3745], ["N", 0.5, 0.8333, 0.3745], ["N", 0.5, 0.3333, 0.3745], ["N", 0.6667, 0.6667, 0.3745], ["N", 0.8333, 1.0, 0.3745], ["N", 0.6667, 0.1667, 0.3745], ["N", 0.8333, 0.5, 0.3745], ["N", 0.0, 0.8333, 0.3745], ["N", 1.0, 0.3333, 0.3745], ["H", 0.3333, 1.0, 0.3521], ["H", 0.1667, 0.1667, 0.3521], ["H", 0.3333, 0.5, 0.3521], ["H", 0.5, 0.8333, 0.3521], ["H", 0.6667, 0.6667, 0.3521], ["H", 0.6667, 0.1667, 0.3521], ["H", 0.8333, 0.5, 0.3521], ["H", 0.0, 0.8333, 0.3521], ["H", 1.0, 0.3333, 0.3521], ["Ga", 0.9979, 0.4993, 0.9991], ["Ga", 0.1714, 0.8376, 0.0], ["Ga", 0.0009, 0.0028, 0.0019], ["Ga", 0.169, 0.3406, 0.0008], ["Ga", 0.3371, 0.6686, 0.0013], ["Ga", 0.3337, 0.171, 0.9982], ["Ga", 0.5028, 0.504, 0.9999], ["Ga", 0.6726, 0.836, 0.0009], ["Ga", 0.5029, 0.0042, 0.0008], ["Ga", 0.669, 0.3434, 0.0013], ["Ga", 0.8435, 0.6718, 0.002], ["Ga", 0.8326, 0.1696, 0.9996], ["N", 0.1673, 0.6671, 0.0131], ["N", 0.3371, 0.0065, 0.0137], ["N", 0.168, 0.1719, 0.0133], ["N", 0.3375, 0.5038, 0.0152], ["N", 0.505, 0.8371, 0.0149], ["N", 0.4983, 0.3357, 0.014], ["N", 0.6733, 0.6694, 0.014], ["N", 0.8341, 0.0049, 0.0147], ["N", 0.6678, 0.174, 0.0137], ["N", 0.8389, 0.5045, 0.0158], ["N", 0.0084, 0.84, 0.0154], ["N", 0.9985, 0.3346, 0.0142], ["Ga", 0.1661, 0.6663, 0.0565], ["Ga", 0.3339, 0.0013, 0.0567], ["Ga", 0.1674, 0.1677, 0.0567], ["Ga", 0.3341, 0.5005, 0.0574], ["Ga", 0.5008, 0.8338, 0.0573], ["Ga", 0.4992, 0.3334, 0.0568], ["Ga", 0.6673, 0.6668, 0.057], ["Ga", 0.8331, 0.0009, 0.0573], ["Ga", 0.667, 0.1678, 0.0568], ["Ga", 0.8345, 0.5005, 0.0578], ["Ga", 0.0015, 0.8341, 0.0577], ["Ga", 0.9995, 0.3336, 0.0569], ["N", 0.0, 0.5, 0.0712], ["N", 0.1667, 0.8333, 0.0712], ["N", 0.0, 0.0, 0.0712], ["N", 0.1667, 0.3333, 0.0712], ["N", 0.3333, 0.6667, 0.0712], ["N", 0.3333, 0.1667, 0.0712], ["N", 0.5, 0.5, 0.0712], ["N", 0.6667, 0.8333, 0.0712], ["N", 0.5, 0.0, 0.0712], ["N", 0.6667, 0.3333, 0.0712], ["N", 0.8333, 0.6667, 0.0712], ["N", 0.8333, 0.1667, 0.0712], ["Ga", 0.0, 0.5, 0.1142], ["Ga", 0.1667, 0.8333, 0.1142], ["Ga", 0.0, 0.0, 0.1142], ["Ga", 0.1667, 0.3333, 0.1142], ["Ga", 0.3333, 0.6667, 0.1142], ["Ga", 0.3333, 0.1667, 0.1142], ["Ga", 0.5, 0.5, 0.1142], ["Ga", 0.6667, 0.8333, 0.1142], ["Ga", 0.5, 0.0, 0.1142], ["Ga", 0.6667, 0.3333, 0.1142], ["Ga", 0.8333, 0.6667, 0.1142], ["Ga", 0.8333, 0.1667, 0.1142], ["N", 0.1667, 0.6667, 0.1283], ["N", 0.3333, 1.0, 0.1283], ["N", 0.1667, 0.1667, 0.1283], ["N", 0.3333, 0.5, 0.1283], ["N", 0.5, 0.8333, 0.1283], ["N", 0.5, 0.3333, 0.1283], ["N", 0.6667, 0.6667, 0.1283], ["N", 0.8333, 1.0, 0.1283], ["N", 0.6667, 0.1667, 0.1283], ["N", 0.8333, 0.5, 0.1283], ["N", 0.0, 0.8333, 0.1283], ["N", 1.0, 0.3333, 0.1283], ["Ga", 0.1667, 0.6667, 0.1713], ["Ga", 0.3333, 1.0, 0.1713], ["Ga", 0.1667, 0.1667, 0.1713], ["Ga", 0.3333, 0.5, 0.1713], ["Ga", 0.5, 0.8333, 0.1713], ["Ga", 0.5, 0.3333, 0.1713], ["Ga", 0.6667, 0.6667, 0.1713], ["Ga", 0.8333, 1.0, 0.1713], ["Ga", 0.6667, 0.1667, 0.1713], ["Ga", 0.8333, 0.5, 0.1713], ["Ga", 0.0, 0.8333, 0.1713], ["Ga", 1.0, 0.3333, 0.1713], ["N", 0.0, 0.5, 0.1854], ["N", 0.1667, 0.8333, 0.1854], ["N", 0.0, 0.0, 0.1854], ["N", 0.1667, 0.3333, 0.1854], ["N", 0.3333, 0.6667, 0.1854], ["N", 0.3333, 0.1667, 0.1854], ["N", 0.5, 0.5, 0.1854], ["N", 0.6667, 0.8333, 0.1854], ["N", 0.5, 0.0, 0.1854], ["N", 0.6667, 0.3333, 0.1854], ["N", 0.8333, 0.6667, 0.1854], ["N", 0.8333, 0.1667, 0.1854], ["Ga", 0.0, 0.5, 0.2285], ["Ga", 0.1667, 0.8333, 0.2285], ["Ga", 0.0, 0.0, 0.2285], ["Ga", 0.1667, 0.3333, 0.2285], ["Ga", 0.3333, 0.6667, 0.2285], ["Ga", 0.3333, 0.1667, 0.2285], ["Ga", 0.5, 0.5, 0.2285], ["Ga", 0.6667, 0.8333, 0.2285], ["Ga", 0.5, 0.0, 0.2285], ["Ga", 0.6667, 0.3333, 0.2285], ["Ga", 0.8333, 0.6667, 0.2285], ["Ga", 0.8333, 0.1667, 0.2285], ["N", 0.1667, 0.6667, 0.2425], ["N", 0.3333, 1.0, 0.2425], ["N", 0.1667, 0.1667, 0.2425], ["N", 0.3333, 0.5, 0.2425], ["N", 0.5, 0.8333, 0.2425], ["N", 0.5, 0.3333, 0.2425], ["N", 0.6667, 0.6667, 0.2425], ["N", 0.8333, 1.0, 0.2425], ["N", 0.6667, 0.1667, 0.2425], ["N", 0.8333, 0.5, 0.2425], ["N", 0.0, 0.8333, 0.2425], ["N", 1.0, 0.3333, 0.2425], ["H", 0.3333, 1.0, 0.265], ["H", 0.1667, 0.1667, 0.265], ["H", 0.3333, 0.5, 0.265], ["H", 0.5, 0.8333, 0.265], ["H", 0.6667, 0.6667, 0.265], ["H", 0.6667, 0.1667, 0.265], ["H", 0.8333, 0.5, 0.265], ["H", 0.0, 0.8333, 0.265], ["H", 1.0, 0.3333, 0.265], ["O", 0.3677, 0.6931, 0.9611], ["Ti", 0.8754, 0.8328, 0.9379], ["O", 0.8115, 0.1654, 0.9594], ["O", 0.7594, 0.1892, 0.7531], ["Ti", 0.8242, 0.5215, 0.9397], ["O", 0.2472, 0.5011, 0.9033], ["O", 0.9693, 0.4861, 0.958], ["Ta", 0.4448, 0.0951, 0.8468], ["O", 0.7001, 0.8211, 0.6561], ["O", 0.7186, 0.0342, 0.7056], ["O", 0.4095, 0.7059, 0.8588], ["O", 0.4805, 0.0216, 0.657], ["Ta", 0.2405, 0.6402, 0.8814], ["O", 0.6886, 0.4193, 0.9641], ["Ti", 0.3325, 0.199, 0.9192], ["O", 0.7978, 0.3129, 0.7026], ["O", 0.9815, 0.1317, 0.7013], ["Ti", 0.2401, 0.3477, 0.7438], ["O", 0.1479, 0.6465, 0.9201], ["O", 0.3267, 0.2474, 0.7503], ["O", 0.1725, 0.7872, 0.8765], ["O", 0.731, 0.6264, 0.9225], ["Ti", 0.8165, 0.813, 0.7614], ["Ti", 0.1134, 0.4587, 0.9344], ["O", 0.8666, 0.6486, 0.7648], ["O", 0.2036, 0.3269, 0.6535], ["O", 0.1524, 0.0911, 0.7881], ["Ta", 0.2206, 0.0484, 0.7508], ["O", 0.8009, 0.6241, 0.6569], ["O", 0.6307, 0.703, 0.7656], ["O", 0.4873, 0.1005, 0.706], ["Ta", 0.5179, 0.8372, 0.942], ["O", 0.2468, 0.355, 0.7042], ["O", 0.663, 0.994, 0.9099], ["O", 0.5498, 0.2515, 0.8697], ["Ti", 0.8364, 0.4793, 0.6827], ["O", 0.7839, 0.4937, 0.8453], ["O", 0.1802, 0.7074, 0.7673], ["O", 0.7967, 0.8218, 0.7057], ["O", 0.7013, 0.5213, 0.7053], ["Ta", 0.7962, 0.1896, 0.9197], ["O", 0.3218, 0.3841, 0.8077], ["O", 0.9779, 0.6659, 0.8167], ["O", 0.4574, 0.3795, 0.9078], ["O", 0.6179, 0.5304, 0.8037], ["O", 0.0562, 0.2742, 0.7525], ["Ta", 0.9822, 0.6596, 0.8589], ["Ta", 0.3102, 0.9987, 0.6834], ["O", 0.727, 0.315, 0.9198], ["Ta", 0.6559, 0.1527, 0.6839], ["O", 0.5083, 0.5128, 0.6552], ["Ta", 0.4673, 0.5696, 0.7896], ["Ti", 0.7406, 0.3608, 0.8778], ["O", 0.8126, 0.1123, 0.8107], ["O", 0.2094, 0.0839, 0.7067], ["O", 0.6761, 0.8304, 0.9594], ["O", 0.4944, 0.5248, 0.9604], ["Ti", 0.3595, 0.5093, 0.6761], ["O", 0.3923, 0.8253, 0.9075], ["Ta", 0.0547, 0.7249, 0.7417], ["Ta", 0.7921, 0.535, 0.8024], ["O", 0.6764, 0.3114, 0.6577], ["Ti", 0.5421, 0.5535, 0.9236], ["O", 0.1979, 0.8538, 0.6579], ["Ta", 0.6938, 0.1574, 0.7907], ["Ta", 0.6724, 0.648, 0.6854], ["O", 0.9652, 0.9674, 0.9627], ["Ti", 0.8862, 0.1454, 0.7358], ["O", 0.5473, 0.9692, 0.7822], ["O", 0.5306, 0.992, 0.86], ["O", 0.4118, 0.6993, 0.8], ["O", 0.7161, 0.884, 0.8513], ["O", 0.0464, 0.8656, 0.916], ["O", 0.3306, 0.9899, 0.7684], ["O", 0.8732, 0.9426, 0.9052], ["O", 0.9653, 0.4976, 0.657], ["O", 0.9773, 0.5977, 0.7127], ["O", 0.9944, 0.0287, 0.6561], ["Ti", 0.2041, 0.1964, 0.82], ["O", 0.5443, 0.1689, 0.8131], ["O", 0.0289, 0.0936, 0.8434], ["O", 0.0279, 0.8894, 0.7488], ["O", 0.9627, 0.821, 0.8612], ["O", 0.8476, 0.9911, 0.7542], ["O", 0.8969, 0.6933, 0.9624], ["O", 0.2946, 0.1371, 0.6577], ["O", 0.885, 0.5459, 0.8948], ["Ti", 0.1458, 0.1746, 0.6787], ["O", 0.343, 0.0415, 0.9063], ["O", 0.3207, 0.8938, 0.8235], ["O", 0.5518, 0.7226, 0.908], ["O", 0.2121, 0.8729, 0.7186], ["O", 0.0873, 0.551, 0.8562], ["O", 0.5194, 0.9868, 0.9608], ["O", 0.1663, 0.1434, 0.9008], ["O", 0.3243, 0.1832, 0.958], ["O", 0.3643, 0.5224, 0.7553], ["O", 0.8539, 0.8565, 0.8006], ["Ta", 0.5697, 0.8587, 0.8762], ["O", 0.3181, 0.6231, 0.6572], ["Ti", 0.0236, 0.9827, 0.885], ["Ti", 0.8184, 0.9761, 0.6806], ["Ti", 0.8581, 0.9837, 0.8255], ["O", 0.7766, 0.3664, 0.7924], ["O", 0.1685, 0.3908, 0.9626], ["O", 0.7723, 0.1055, 0.6551], ["O", 0.9875, 0.3008, 0.9144], ["Ta", 0.3551, 0.8391, 0.7891], ["O", 0.4982, 0.6183, 0.7017], ["Ta", 0.2172, 0.8541, 0.9202], ["O", 0.29, 0.1281, 0.8419], ["O", 0.7946, 0.2398, 0.8738], ["O", 0.2095, 0.8595, 0.9603]]}, "definitions": "The barrier for holes is the channel's valence edge less the insulator's, and that for electrons is the insulator's conduction edge less the channel's. By our own rule, the glass's valence edge passes over one filled level for every 20 anions, which in oxides usually puts it 0.2 to 0.7 eV under the highest, and with nitrogen can put it further. Its conduction edge passes over up to as many empty levels that are spread over fewer than ten atoms.", "notes_on_the_results": {"known_limit": "Against 12 measured cases on GaN and SiC, ten of this method's conduction edges were within about 0.8 eV, as often high as low. MgO's was about 3 eV too low, and that of an oxide of Al and Ti 1.5 eV too high. So a change in the barrier for electrons between insulators was no better than predicting none. "}, "run_times": ["r²SCAN and HSE06 on the channel's crystal (4 atoms): 11 s on 16 vCPUs (Intel Xeon).", "melt, quench and vibrations of the glass with PET-MAD, 6 runs (104 atoms): 1,567 to 2,513 s each on 4 vCPUs (AMD EPYC).", "r²SCAN relaxation of the glass in the DFT code, 6 runs (104 atoms): 155 to 322 s each on 16 vCPUs (AMD EPYC, Intel Xeon).", "levels of the glass in the DFT code, once with HSE06 and twice with dielectric-dependent PBE0, 6 runs (104 atoms): 269 to 443 s each on 16 vCPUs (AMD EPYC, Intel Xeon).", "melt and quench of the insulator on the channel with PET-MAD, 10 runs (281 atoms): 1,079 to 3,515 s each on 16 vCPUs (AMD EPYC).", "r²SCAN relaxation of the stack in the DFT code, 10 runs (371 atoms): 347 to 838 s each on 16 vCPUs (AMD EPYC, Intel Xeon)."]}